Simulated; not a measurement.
{"kind": "a ferroelectric domain wall in a random alloy", "material": "Ga₀.₈₇₀B₀.₁₃₀N", "phase": "wurtzite (P6₃mc), whose non-polar parent has flat hexagonal layers. That phase is assumed, and needn't be the stable one, nor switch in practice", "condition": "on its own relaxed lattice", "wall": "180° wall on (10-10), the zigzag inversion boundary IDB*", "method": "Plane-wave PAW DFT at 0 K, with no applied field and no zero-point energy, in the DFT code, whose builds are named with the runs below. The main method is r²SCAN+rVV10, on whose forces the structures were relaxed. The periodic cell has 216 sites and two walls, and is 24 Å long. It holds one random arrangement (number 1), with the guests spread evenly over the planes, and its lattice is the single domain's, relaxed in the host's shape. The wall's energy is the mean of four walls, from two cells in which the domains have changed places, so that the alloy's local preference for either domain cancels. One wall was then put at four places, 2.7 Å apart, which climbing elastic bands join, with the wall held flat, so that all the rows of atoms in one plane reverse together. A wall that moves row by row meets lower barriers. The learned potential PET-MAD proposed starts and steps. It relaxed 6 shaken copies of each single domain, 11 of each place of the wall and several starting paths for each band, and DFT tried the lowest. A copy of a single domain in which a row had reversed wasn't counted, though in a rich alloy one can be lower. The values in r²SCAN, PBEsol, LDA and HSE06 are single points on the main method's structures, stretched as each one's lattice of the pure host is, which tend to agree better than separate relaxations would. In a rich alloy the pure host's stretch leaves the other methods under stress. The DFT code's energies are on a shifted 2×2×1 k-mesh, at a cutoff of 540 eV (510 in HSE06). Its search for lower electronic states was on for each of those points, which were closed shells, without spin.", "numerical_checks": "One arrangement in a small cell is only a sample. Along one series of AlScN the wall's energy strayed from a smooth trend by up to about 20%. Barriers hold only for the cell that is named, since in AlN eight lone defects' effects on one changed by 100% of their mean size, on average, in a cell of twice the area.", "series": ["The 180° wall on (10-10), the zigzag inversion boundary IDB*, in GaN alloyed with B, in arrangement 1, changing the share of its Ga that is replaced", "The 180° wall on (10-10), the zigzag inversion boundary IDB*, in GaN with about 12% of its Ga replaced, in arrangement 1, changing the guests"], "lab_check": "No measured barrier or binding energy was found, nor any directly measured wall energy, so those are unchecked. The main method met five of six marks on walls' structure and gap, which were set beforehand. At GaN's (10-10) wall one domain's Ga layers lie 7.5 pm along c from the other's N layers, against a measured 8 ± 1 (7% less), and the wall expands by 4.7 pm, against 0 ± 4, which is the miss (1.7% of the planes' spacing; Labat et al., doi:10.1021/acsnano.5b03857). That plane is lower than (11-20), as is seen. The gap there is unchanged within 0.4%, where luminescence suggests a fall of 0.55% (arXiv:1607.04036). That met its mark only barely, so small changes of a gap shouldn't be trusted. In GaN with 31% Sc, the steps between facing columns are 2% larger for the metals, and 15% smaller for N, than those imaged in a film that its authors modelled at that share (arXiv:2312.08645).", "wall_energy_mJ_per_m2": {"r²SCAN+rVV10": 335, "r²SCAN": 311, "PBEsol": 323, "LDA": 358, "HSE06": 300}, "mean_barrier_of_the_three_steps_in_both_directions_mJ_per_m2": {"r²SCAN+rVV10": 617, "r²SCAN": 611, "PBEsol": 592, "LDA": 631, "HSE06": 617}, "agreement": "The methods agree on the sign of the wall's energy, and span 16% of the largest value. The methods agree on the sign of the mean barrier to one step of the wall, and span 6% of the largest value.", "frame": "The wall lies in the xy plane, with the domain A above it and B below, and a step moves it upwards, so that B grows. From the non-polar parent, A's cations are shifted against its anions towards +x, and B's towards −x, and at a 90° wall both towards +z as well. A row is a line of atoms along x.", "steps": [{"band": 1, "cations_in_the_rows_that_reverse": {"Ga": 11, "B": 1}, "barrier_upwards_and_downwards_eV": {"r²SCAN+rVV10": [3.067, 3.472], "r²SCAN": [3.045, 3.451], "PBEsol": [2.935, 3.329], "LDA": [3.087, 3.483], "HSE06": [3.037, 3.458]}}, {"band": 2, "cations_in_the_rows_that_reverse": {"Ga": 10, "B": 2}, "barrier_upwards_and_downwards_eV": {"r²SCAN+rVV10": [3.432, 3.484], "r²SCAN": [3.409, 3.473], "PBEsol": [3.32, 3.36], "LDA": [3.456, 3.493], "HSE06": [3.428, 3.5]}}, {"band": 3, "cations_in_the_rows_that_reverse": {"Ga": 11, "B": 1}, "barrier_upwards_and_downwards_eV": {"r²SCAN+rVV10": [4.157, 4.091], "r²SCAN": [4.151, 4.038], "PBEsol": [3.958, 3.998], "LDA": [4.133, 4.218], "HSE06": [4.229, 4.122]}}], "in_r²SCAN+rVV10": {"lattice_Å": {"a": 3.101, "c": 5.046}, "shift_between_the_domains_as_a_share_of_the_pure_host's": 0.978, "wall's_area_in_the_cell_Å2": 93.9, "pure_host's_wall_energy_mJ_per_m2": 343, "bonds_and_charges": {"about": "An ion's neighbours are the counter-ions within 1.27 times the mean of its three shortest bonds.", "in_a_single_domain": {"Ga": {"ions_by_number_of_neighbours": {"4": 94}, "shortest_mean_longest_bond_Å": [1.881, 1.938, 2.069], "least_and_most_Bader_charge": [1.63, 1.69]}, "N": {"least_and_most_Bader_charge": [-1.98, -1.66]}, "B": {"ions_by_number_of_neighbours": {"3": 1, "4": 13}, "shortest_mean_longest_bond_Å": [1.505, 1.642, 1.787], "least_and_most_Bader_charge": [2.18, 2.25]}}, "within_2.9_Å_of_the_walls": {"Ga": {"ions_by_number_of_neighbours": {"4": 41}, "shortest_mean_longest_bond_Å": [1.868, 1.934, 2.052], "least_and_most_Bader_charge": [1.64, 1.7]}, "N": {"least_and_most_Bader_charge": [-1.95, -1.67]}, "B": {"ions_by_number_of_neighbours": {"3": 1, "4": 6}, "shortest_mean_longest_bond_Å": [1.51, 1.623, 1.75], "least_and_most_Bader_charge": [2.21, 2.26]}}}}, "gap_on_the_k-mesh,_which_misses_Γ,_in_a_single_domain_and_with_the_walls_eV": {"r²SCAN+rVV10": [2.98, 2.74], "HSE06": [3.81, 3.56]}, "structure_in_r²SCAN+rVV10": {"about": "The atoms within 2.9 Å of the plane where the domains were joined, in Å.", "cell": [[10.091, 0.0, 0.0], [0.0, 9.304, 0.0], [-0.178, 1.559, 24.319]], "atoms": ["Ga -0.307 6.263 -1.875", "N 2.800 6.225 -2.076", "Ga -0.373 -0.047 -1.791", "N 2.893 -0.005 -1.895", "Ga -0.325 3.062 -1.842", "N 2.807 3.059 -1.846", "Ga 4.734 6.256 -1.926", "N 7.806 6.428 -1.772", "Ga 4.793 -0.066 -1.901", "N 7.760 -0.247 -1.691", "Ga 4.722 3.092 -1.820", "N 7.843 3.070 -1.787", "Ga 2.260 7.768 -0.999", "N 0.350 7.743 -0.939", "Ga 2.265 1.481 -0.915", "N 0.288 1.523 -0.925", "Ga 2.190 4.686 -1.071", "N 0.224 4.666 -1.009", "B 7.199 7.693 -1.009", "N 5.586 7.732 -1.013", "Ga 7.246 1.469 -0.892", "N 5.305 1.509 -0.966", "Ga 7.293 4.734 -0.977", "N 5.335 4.693 -0.983", "Ga 0.363 7.787 0.947", "N 2.347 7.967 1.002", "Ga 0.376 1.528 0.989", "N 2.373 1.337 1.049", "Ga 0.285 4.664 0.904", "N 2.252 4.701 0.876", "Ga 5.411 7.742 0.906", "N 7.443 7.534 0.717", "Ga 5.266 1.517 0.977", "N 7.244 1.535 1.041", "Ga 5.414 4.732 0.955", "N 7.427 4.901 1.003", "B 2.874 9.279 1.791", "N -0.327 9.300 1.798", "Ga 2.861 3.091 1.800", "N -0.274 3.106 1.828", "Ga 2.862 6.283 1.811", "N -0.549 6.232 1.672", "Ga 7.890 9.179 1.754", "N 4.538 9.251 1.815", "Ga 7.900 3.162 1.905", "N 4.790 3.158 1.817", "B 8.072 6.239 1.279", "N 4.770 6.245 1.857"]}, "run_times": ["r²SCAN+rVV10 relaxation of the unit cell, with starts or steps proposed by the learned potential PET-MAD, and its Berry phases (4 atoms): 25 s on 8 vCPUs (AMD EPYC).", "r²SCAN+rVV10 relaxations and elastic bands of a clean wall in the DFT code, with starts or steps proposed by the learned potential PET-MAD (36 atoms): 317 s on 8 vCPUs (AMD EPYC).", "r²SCAN+rVV10 single points, with a search for lower electronic states (36 atoms): 57 s on 8 vCPUs (AMD EPYC).", "r²SCAN+rVV10 relaxations of the alloy's two single domains, in the DFT code, with starts or steps proposed by the learned potential PET-MAD (216 atoms): 666 s on 16 vCPUs (Intel Xeon).", "r²SCAN+rVV10 relaxations of the alloy with the wall at one place, in the DFT code, with starts or steps proposed by the learned potential PET-MAD, 5 runs (216 atoms): 176 to 327 s each on 16 vCPUs (AMD EPYC).", "r²SCAN+rVV10 elastic bands of one step of the wall, in the DFT code, with starts or steps proposed by the learned potential PET-MAD, 3 runs (216 atoms): 1,352 to 2,966 s each on 16 vCPUs (AMD EPYC, Intel Xeon).", "r²SCAN+rVV10 single points, with a search for lower electronic states (216 atoms): 502 s on 16 vCPUs (AMD EPYC).", "r²SCAN relaxation of the unit cell, with starts or steps proposed by the learned potential PET-MAD, and its Berry phases (4 atoms): 25 s on 8 vCPUs (AMD EPYC).", "r²SCAN single points, with a search for lower electronic states (216 atoms): 529 s on 16 vCPUs (Intel Xeon).", "PBEsol relaxation of the unit cell, with starts or steps proposed by the learned potential PET-MAD, and its Berry phases (4 atoms): 22 s on 8 vCPUs (AMD EPYC).", "PBEsol single points, with a search for lower electronic states (216 atoms): 781 s on 16 vCPUs (Intel Xeon).", "LDA relaxation of the unit cell, with starts or steps proposed by the learned potential PET-MAD, and its Berry phases (4 atoms): 28 s on 8 vCPUs (AMD EPYC).", "LDA single points, with a search for lower electronic states (216 atoms): 497 s on 16 vCPUs (AMD EPYC).", "HSE06 relaxation of the unit cell, with starts or steps proposed by the learned potential PET-MAD (4 atoms): 28 s on 8 vCPUs (AMD EPYC).", "HSE06 single points, with a search for lower electronic states (216 atoms): 10,784 s on 32 vCPUs (AMD EPYC 9755)."]}